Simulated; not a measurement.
{"formula": "K2ThCl8", "space_group": "C2/m", "property": "orbital make-up of the electronic states", "method": {"name": "r²SCAN+rVV10, with Löwdin's projections of the states", "program": "our DFT code", "known_error": "In our tests on 61 crystals, our DFT code and VASP agreed within 0.05 eV on a centre and 1 point on a share nine times in ten, but another choice of orbitals often changes a share by 10 to 60% of itself, and typically moves a centre by 0.1 eV, or by 0.3 for an early metal's d and 0.7 for a metal's p."}, "notes": ["Our DFT code projects the states on free atoms' orbitals, made orthogonal by Löwdin's method, and our own script averages over energy, so counts and shares are approximate.", "A shell's centre is the mean energy of the middle 80% of its filled states, over all its element's atoms, and its marks are the means around their 10% and 90% points. Its count includes its share of the bonds, so a formally empty shell has one too.", "Energies are from the valence-band top, and states are counted down to −12 eV, or −17 for K 3p, Th 6d and Cl 3p. A shell may have gaps between its marks, so its centre is a mean and needn't be a level. Weight in a distant band can pull a mark far out, and the centre too.", "The shares of the highest filled and the lowest empty state are means over any states that are degenerate with them. Those within 0.3 eV can differ, since a flatter band nearby can outweigh that state.", "In reality the 5f states of Th are much changed by spin–orbit coupling and by correlation, which are left out, so their figures are only a rough guide.", "The rest of the states lies in shells that aren't named, such as most elements' outer s, or in no orbital, as between the atoms. Most metals' empty p shells aren't projected on, so their neighbours' counts and shares take in part of that weight.", "The d shell of Th is wide enough to take in part of the neighbours' states, so its weight in the filled states can be too high.", "The f shell of Th is empty in the free atom, so its count is mixed in from other states, and its weight in the filled states depends much on the projection.", "These states are calculated without spin–orbit coupling, which would split Th 5f and Th 6d.", "The remaining notes are on the crystal's structure and ground state.", "The gap of a halide in r²SCAN+rVV10 is typically 25 to 35% too narrow, by our tests."], "values": {"filled_shells": {"K 3p": {"electrons_per_atom": 6.0, "centre_eV": -11.4, "lower_mark_eV": -11.5, "upper_mark_eV": -11.3}, "Th 6d": {"electrons_per_atom": 2.0, "centre_eV": null, "lower_mark_eV": null, "upper_mark_eV": -1.5}, "Th 5f": {"electrons_per_atom": 0.6, "centre_eV": -1.0, "lower_mark_eV": -1.3, "upper_mark_eV": -0.8}, "Cl 3p": {"electrons_per_atom": 5.4, "centre_eV": -1.36, "lower_mark_eV": -3.4, "upper_mark_eV": -0.4}}, "shares_within_0.3_eV_of_the_valence_band_top_percent": {"Cl 3p": 99, "the rest": 1}, "shares_within_0.3_eV_of_the_conduction_band_bottom_percent": {"Cl 3p": 90, "Th 5f": 1, "Th 6d": 1, "the rest": 8}, "shares_of_the_highest_filled_state_percent": {"Cl 3p": 99, "Th 5f": 1}, "shares_of_the_lowest_empty_state_percent": {"Cl 3p": 89, "Th 6d": 2, "the rest": 9}}, "structure": {"cell": {"a": 11.21, "b": 9.184, "c": 7.962, "beta": 115.53}, "sites": [["K", "4i", 0.2668, 0, 0.62], ["Th", "2a", 0, 0, 0], ["Cl", "4i", 0.2346, 0, 0.9823], ["Cl", "4i", 0.4266, 0, 0.3661], ["Cl", "8j", 0.0915, 0.1979, 0.2759]], "relaxed_in": "r²SCAN+rVV10", "starting_structure": "a calculated one from the Alexandria database"}, "ground_state": {"method": "r²SCAN+rVV10", "program": "our DFT code", "energy_above_hull_meV_per_atom": 68, "magnetic_order": "none"}, "notes_on_the_results": {"notes": ["Part of Th 6d lies far down, among the s bands, which pull its lower mark down to −13.6 eV, and can pull its centre too, which comes out at −3.76 eV, so neither is given as a value.", "The highest energy at which K 3p holds most of the states is −11.30 eV, and the next band begins 6.25 eV above that."]}, "run_times": {"this_property": ["Our DFT code, r²SCAN+rVV10 single point with density of states (11 atoms, 4×4×4 k-mesh, 8×8×8 k-mesh for the density of states): 44 s on 16 vCPUs (Intel Xeon)."]}}